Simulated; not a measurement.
{"formula": "Ag2InGaO4", "space_group": "P-3m1", "property": "electric field gradients and quadrupole couplings", "method": {"name": "r²SCAN", "program": "dft", "known_error": "In our tests on 74 crystals, 83 quadrupole couplings of various elements lay typically 10% from the measured ones, and within 25% four times in five, though small ones can be far off."}, "notes": ["The gradients are for atoms at rest. Vzz is the tensor's principal value of largest size. A coupling is the size of eQVzz/h, for the isotope's tabulated quadrupole moment Q (Stone, IAEA, INDC(NDS)-0833, 2021). A site's number counts its element's sites in the structure's order.", "Spin–orbit coupling is left out, which can move the gradients at and beside In. In our tests it moved some heavy elements' by next to nothing, and Bi's in Bi₂Se₃ by over half.", "The remaining notes are on the crystal's structure and ground state.", "r²SCAN puts Cu's and Ag's filled d levels too high, so such a compound's gap is typically 0.8 to 1.5 eV too narrow, and can close."], "structure": {"cell": {"a": 3.129, "c": 12.581}, "sites": [["Ag", "2d", "1/3", "2/3", 0.2575], ["In", "1a", 0, 0, 0], ["Ga", "1b", 0, 0, 0.5], ["O", "2d", "1/3", "2/3", 0.0915], ["O", "2d", "1/3", "2/3", 0.4242]], "relaxed_in": "r²SCAN", "starting_structure": "a calculated one from the Open Quantum Materials Database"}, "values": {"sites": {"Ag": {"Vzz_1e21_V_per_m2": -18.6, "asymmetry": 0.0}, "In": {"Vzz_1e21_V_per_m2": 2.94, "asymmetry": 0.0, "isotope": "115In", "quadrupole_coupling_size_MHz": 54.8, "highest_NQR_line_MHz": 9.13}, "Ga": {"Vzz_1e21_V_per_m2": 4.78, "asymmetry": 0.0, "Vzz_axis": "along c", "isotope": "69Ga", "quadrupole_coupling_size_MHz": 19.8, "highest_NQR_line_MHz": 9.88}, "O1": {"Vzz_1e21_V_per_m2": 4.25, "asymmetry": 0.0, "isotope": "17O", "quadrupole_coupling_size_MHz": 2.63, "highest_NQR_line_MHz": 0.789}, "O2": {"Vzz_1e21_V_per_m2": 1.13, "asymmetry": 0.0, "isotope": "17O", "quadrupole_coupling_size_MHz": 0.701, "highest_NQR_line_MHz": 0.21}}}, "ground_state": {"method": "r²SCAN", "program": "dft", "energy_above_hull_meV_per_atom": 49, "magnetic_order": "none"}, "notes_on_the_results": {"notes": ["By Löwdin's projections, Ga's p orbital along the axis of Vzz holds 0.44 electrons, and the two across it 0.42 each on average. These counts move charge from anions to cations, so they compare only between sites with like neighbours, and to about 0.03 electron. In our tests an imbalance of under 0.2 electron followed the gradient poorly."]}, "run_times": {"this_property": ["r²SCAN single point with electric field gradients (8 atoms, 432 k-points): 4 s on 4 vCPUs (AMD EPYC).", "r²SCAN single point (8 atoms, 432 k-points): 6 s on 4 vCPUs (AMD EPYC).", "Together these used 40 vCPU-seconds."]}}